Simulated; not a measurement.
{"formula": "AgHgRhF6", "space_group": "P-31c", "property": "relaxed structure and formation energy", "method": {"name": "r²SCAN", "program": "dft", "known_error": "On oxides and halides in our tests, it missed measured formation enthalpies by 0.07 eV per atom and volumes by 1% on average. Its competing phases and elements may have used any of our builds. Put on one zero, their energies agreed within 0.13 meV per atom in nine of ten, but about one magnetic run in fifty ended in another state."}, "notes": ["A learned potential took the relaxation's first steps, and DFT finished it. No distortion of lower symmetry was looked for, except any that an order of spins or orbitals brings, so the crystal may be unstable against one.", "The values with spin–orbit coupling rest on a further run, with no atom moved. All the others leave it out.", "The hull is built from a list of measured and predicted phases of these elements, in the same method. Most of those were relaxed by a learned potential and then loosely by DFT, which in a few left the potential's cell as it was.", "In our tests the cohesive energies of 22 transition metals missed by 0.4 eV per atom on average, and a compound carries its elements' errors in proportion.", "Our list of phases has no other structure of this formula, so none was compared.", "r²SCAN puts Cu's and Ag's filled d levels too high, so such a compound's gap is typically 1 to 2 eV too narrow, and can close."], "structure": {"cell": {"a": 5.876, "c": 8.866}, "sites": [["Ag", "2b", 0, 0, 0], ["Hg", "2c", "1/3", "2/3", 0.25], ["Rh", "2d", "2/3", "1/3", 0.25], ["F", "12i", 0.0448, 0.3821, 0.6326]], "relaxed_in": "r²SCAN", "before_relaxation": {"source": "a calculated one from the Alexandria database", "space_group": "P-31c", "cell": {"a": 5.959, "c": 9.232}, "sites": [["Ag", "2b", 0, 0, 0], ["Hg", "2c", "1/3", "2/3", 0.25], ["Rh", "2d", "2/3", "1/3", 0.25], ["F", "12i", 0.0457, 0.382, 0.6348]]}}, "values": {"formation_energy_eV_per_atom": -1.602, "energy_above_hull_meV_per_atom": 15, "cohesive_energy_eV_per_atom": 3.16, "band_gap_eV": 1.08, "gap_is_direct": true, "least_direct_gap_eV": 1.08, "density_g_per_cm3": 6.58, "volume_Å3_per_atom": 14.73, "magnetic_order": "none", "formation_energy_with_spin_orbit_eV_per_atom": -1.595, "band_gap_with_spin_orbit_eV": 1.03, "least_direct_gap_with_spin_orbit_eV": 1.03, "dimensions_of_bonding": 3, "is_polar": false, "nearest_neighbours_Å": {"Rh–F": 1.98, "Hg–F": 2.34, "Ag–F": 2.43}, "neighbours": {"Ag": "6 F at 2.43 Å [AgF₆ octahedron, angles 81 to 99°]", "Hg": "6 F at 2.34 Å", "Rh": "6 F at 1.98 Å [RhF₆ octahedron, angles 84 to 95°]", "F": "1 Rh at 1.98 Å, 1 Hg at 2.34 Å and 1 Ag at 2.43 Å"}, "shortest_distances_of_other_pairs_Å": {"Hg–Rh": 3.39}, "lowest_mixture_of_other_formulas": [{"formula": "Ag3RhF6", "space_group": "P2_1/c", "share_of_atoms": 0.37, "formation_energy_eV_per_atom": -1.463, "structure_is_by_analogy": true}, {"formula": "HgF2", "space_group": "Fm-3m", "share_of_atoms": 0.333, "formation_energy_eV_per_atom": -1.614, "structure_is_from": "the Materials Project"}, {"formula": "RhF3", "space_group": "R-3c", "share_of_atoms": 0.296, "formation_energy_eV_per_atom": -1.811, "structure_is_from": "the Materials Project"}], "energy_above_that_mixture_meV_per_atom": 15}, "notes_on_the_results": {"notes": ["Through its 6 F, Ag shares corners with 6 Hg and 6 Rh. Through its 6 F, Hg shares edges with 3 Rh, and corners with 6 Ag. Through its 6 F, Rh shares edges with 3 Hg, and corners with 6 Ag.", "The formation energy is relative to fcc Ag, solid Hg, fcc Rh and F₂ molecules.", "No lower state came from starting with parallel or opposed spins.", "The band gap is direct, at Γ."]}, "run_times": {"relaxation_and_ground_state": ["The learned potential PET-MAD, first guess at the structure, which DFT may not use (18 atoms): 9 s on 4 vCPUs (Intel Xeon).", "r²SCAN single point, 5 runs (18 atoms): from 9 s (24 k-points) to 27 s (245 k-points) on 4 vCPUs (Intel Xeon), summing to 75 s.", "r²SCAN relaxation (18 atoms, 48 k-points, 6 steps): 21 s on 4 vCPUs (Intel Xeon).", "r²SCAN single point with band energies (18 atoms, 48 k-points, bands at 50 k-points): 8 s on 16 vCPUs (Intel Xeon).", "r²SCAN single point with band energies (18 atoms, 48 k-points, bands at 3 k-points): 10 s on 4 vCPUs (Intel Xeon).", "r²SCAN+SOC single point with band energies (18 atoms, 24 k-points, bands at 9 k-points): 10 s on 16 vCPUs (Intel Xeon).", "Together these used 12 vCPU-minutes."]}}